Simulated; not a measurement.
{"formula": "Ag4P2S7", "space_group": "C2/c", "property": "point defect", "of": {"defect": "Br on S's site", "site": ["S", "8f", 0.0047, 0.3654, 0.5993]}, "method": {"name": "r²SCAN supercell at one k-point, searched from several starting structures in PBEsol, corrected for its size, and set against HSE06's band edges", "program": "VASP 6.6.1, with our DFT code for the band edges and the permittivity, and pydefect 0.10.1 for the correction"}, "notes": ["Br₂ is taken as no richer than at 1000 K and 1 bar, and all else is at 0 K.", "The remaining notes are on the crystal's structure and ground state.", "r²SCAN puts Cu's and Ag's filled d levels too high, so such a compound's gap is typically 0.6 to 1.1 eV too narrow, and can close."], "caution": "Some of these results are doubtful; see the notes after them.", "structure": {"cell": {"a": 10.881, "b": 6.547, "c": 16.333, "beta": 106.73}, "sites": [["Ag", "8f", 0.0394, 0.2153, 0.0538], ["Ag", "8f", 0.2421, 0.2084, 0.662], ["P", "8f", 0.1088, 0.1779, 0.8567], ["S", "4e", 0, -0.0024, 0.25], ["S", "8f", 0.0047, 0.3654, 0.5993], ["S", "8f", 0.1731, 0.064, 0.4359], ["S", "8f", 0.2439, 0.1786, 0.1766]], "relaxed_in": "r²SCAN", "starting_structure": "a measured one from the Crystallography Open Database"}, "values": {"host_band_gap_eV": 2.9, "stable_charges": null, "transition_levels": [{"charges": "+1/0", "above_valence_band_eV": null, "below_conduction_band_eV": null}, {"charges": "0/-1", "above_valence_band_eV": null, "below_conduction_band_eV": null}], "formation_energy_with_fermi_level_at_valence_band_top_eV": {"+1": 0.28, "0": null, "-1": 3.19}, "formation_energy_with_fermi_level_in_mid_gap_eV": null, "growth_for_these_energies": {"favours_the_defect": "most", "chemical_potentials_from_elements_at_0_K_eV": {"Br": -1.08, "S": -0.18}, "in_equilibrium_with": ["Br₂ gas at 1000 K and 1 bar", "solid Ag₂PS₃ from the Materials Project"]}}, "ground_state": {"method": "r²SCAN", "program": "our DFT code", "energy_above_hull_meV_per_atom": 0, "magnetic_order": "none"}, "notes_on_the_results": {"notes": ["Charges from +1 to −3 were calculated, in a supercell of 78 atoms whose images lie 10.9 Å apart. There, at one mean-value k-point, away from Γ, VASP relaxed 19 defect structures with PBEsol, and then, with r²SCAN, the best at each charge that the defect held. A relaxation stops, often at its first step in the second functional, once it is predicted to gain under 4 meV more in the first or 8 meV in the second, and that gain is counted. One that runs out of steps may have up to 50 meV left. The size correction (after Kumagai and Oba) uses a static permittivity of 8.6 to 11.7 by axis. Of three sites it is on the one that is lowest at a charge of +1, by 0.04 and 0.67 eV in PBEsol. Its other charges were started only there, and on another site its levels may differ. Of the four sites that S has, only three were calculated.", "Aligned by the mean electrostatic potential, HSE06's valence-band top lies 0.48 eV below r²SCAN's, and its conduction-band bottom 0.23 eV above r²SCAN's, whose gap is 2.19 eV with the supercell's settings. Unless it is said below, a deep level stays put while those edges move, so its depth changes by that edge's shift.", "The level (0/−1) isn't settled: at a charge of 0, the search for a trapped hole found only one that has at most a quarter of its orbital on any one atom, and whose depth this method can't give. Such a carrier can still be a small polaron that one atom shares with its neighbours. By r²SCAN or r²SCAN+rVV10, with the self-interaction taken out, most that we examined had over two thirds of their orbital on seven atoms. Whatever that state's energy, the charges +1 and −1 cross 1.45 eV above the valence-band top and 1.45 eV below the conduction-band bottom, so the acceptor level is at least that deep. The charge of +1 may not be stable at all, since the state at a charge of 0 may lie lower.", "At a charge of +1, it has 1 P at 2.24 Å, where S had 1 P at 2.01 Å and 2 Ag at 2.60 to 2.69 Å (of which 2 Ag are now 3.26 to 3.33 Å away), and one Ag atom has moved 1.0 Å away from the defect's site. At a charge of −1, it has 3 Ag at 2.76 Å, where S had 1 P at 2.01 Å and 3 Ag at 2.60 to 2.90 Å (of which 1 P is now 3.57 Å away), and lies 0.6 Å off the site, and one P atom has moved 1.3 Å away from the defect's site. At a charge of −3, it has 4 Ag at 2.68 to 3.13 Å, where S had 1 P at 2.01 Å and 2 Ag at 2.60 to 2.69 Å (of which 1 P is now 3.86 Å away), and lies 0.8 Å off the site, and one P atom has moved 1.6 Å away from the defect's site.", "The following capture's numbers are only for information, and aren't settled, since the energy of one of its two charges isn't. At a charge of −3 the defect can capture a hole from the valence-band top, which frees 2.39 eV. The atoms then move, by 6.6 amu^½ Å in mass-weighted distance, and give 0.46 eV to phonons, so the emission peaks at 1.93 eV. Of that relaxation, 0.09 eV is the correction for the cell's size, mostly for the ions' polarisation beyond it. The motion and its forces are only those within the cell. By the forces that set off that motion, the phonons' mean energy is 25 meV, and so the Huang–Rhys factor is 18. That makes the band 0.25 eV wide at half its height in the cold, and 0.38 eV at 300 K. The two states' parabolas cross 2.0 eV up, which is the classical barrier to capture without light. Any error in HSE06's gap passes into these energies. This capture is at the level (−2/−3), 2.39 eV above the valence-band top and 0.51 eV below the conduction-band bottom. That isn't among the levels above, since the state at a charge of −2 misses being stable by 0.12 eV where it comes nearest. In that state, with one unpaired electron and 54% of the atoms' spin on one S and one P, it has 4 Ag at 2.72 to 3.04 Å, where S had 1 P at 2.01 Å and 3 Ag at 2.60 to 2.90 Å (of which 1 P is now 3.72 Å away), and lies 0.8 Å off the site, and one P atom has moved 1.5 Å away from the defect's site.", "At a charge of −3 at least one starting structure didn't settle, or rearranged the whole cell, and is left out.", "These further numbers aren't settled. A state at a charge of 0 isn't counted, since a carrier might trap itself more deeply. If it is counted, then by r²SCAN's own states, at +1, 0, −1, −2 and −3, the metastable (0/−1) lies 1.29 eV above the valence-band top. At a charge of 0 the search for a trapped hole found one that is bound by 1.01 eV, but only 19% of it lies on its leading atom. The distortion that traps the hole costs 0.32 eV, so that its light would peak at 1.57 eV.", "At a charge of −3, but for the move of the conduction-band bottom to HSE06's, electrons are bound hardly more deeply than in the perfect crystal, if at all, and may lie on the host. So that charge isn't counted. There is only a bound on the energy at a charge of 0, so the levels on either side aren't settled, and nor is the energy in mid-gap. Whether a charge more negative than −1 is stable isn't known, since that turns on an energy that this method can't give.", "These numbers aren't settled, and are only for information. The charges that came out stable are +1, −1 and −3. With the Fermi level at the valence-band top, the formation energy came out at 2.94 eV or less at a charge of 0, 5.81 eV at −2 and 8.20 eV at −3. A bound isn't a run's energy, but that of the next charge with a weakly bound carrier added. Counted from the valence-band top, the runs put the level (+1/−1) at 1.45 eV and the level (−1/−3) at 2.50 eV. In mid-gap the formation energy came out at 1.73 eV.", "Only the nearest neighbours are listed, so longer bonds may be left out. HSE06 often makes so wide a gap too narrow, by a few tenths of an eV or, in the widest, by over 2 eV, so levels may lie further from one edge or both than is given, and one just inside the true gap may be missed. The edges' error also passes into the formation energies of charged states, and of those with a shallow or localised carrier."], "on_the_method": {"known_error": "Twenty donors' levels were 0.15 eV from measured ones on average, but the seven deeper than 0.1 eV were 0.4 off and the worst 1.4; formation energies were 0.5 eV off for Schottky and Frenkel pairs, nearly all in halides, and a like calculation of neutral oxygen vacancies was 0.8 eV off."}}, "run_times": {"this_property": ["Our DFT code, r²SCAN single point (26 atoms, 15 k-points): 15 s on 4 vCPUs (AMD EPYC).", "Our DFT code, HSE06 single point with band energies (26 atoms, 15 k-points, bands at 2 k-points): 4.5 min on 16 vCPUs (AMD EPYC).", "Our DFT code, r²SCAN single point with band energies (26 atoms, 36 k-points, bands at 4 k-points): 11 s on 16 vCPUs (AMD EPYC).", "Our DFT code, r²SCAN DFPT Γ-point phonons, permittivity and Born charges with their ground state (26 atoms, 32 k-points, further k-points of its own for the field's response): 2.5 min on 16 vCPUs (AMD EPYC).", "pydefect, finite-size charge corrections, 28 runs: 2 to 7 s each on 4 vCPUs, summing to 74 s.", "Its runs, timed or not, include those on the perfect crystal, and any on an element, but not those behind its hull of competing phases."]}}